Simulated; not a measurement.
{"formula": "PdAlCr4S8", "space_group": "I-4m2", "property": "piezoelectric response", "method": {"name": "r²SCAN, from the Berry phases and stresses of strained cells, the Born charges and the vibrations at Γ, at 0 K, with those charges from Berry phases, and with the electronic permittivity in PBEsol+U (U = 2.8 eV on Cr and 3.5 eV on Pd), in its magnetic order", "program": "dft", "known_error": "In our tests of r²SCAN on three crystals like wurtzite, d₃₃ was 2 to 20% from the measured one, and a soft crystal's coefficients, or those whose electrons' and atoms' parts largely cancel, can be much further off; none of those tests was on a magnet."}, "notes": ["The coefficients are the independent ones of one domain, in Voigt's notation, with x along a and y in the plane of a and b. e is for a held strain, and d for a free crystal. Both change sign in the inverted crystal.", "The remaining notes are on the crystal's structure and ground state.", "r²SCAN can choose the wrong magnetic order, or give one to a crystal that really has none."], "caution": "The crystal's structure or ground state is in some doubt; see the notes after the results.", "values": {"largest_longitudinal_e_C_per_m2": 0.07, "largest_longitudinal_d_pC_per_N": 0.9, "largest_shear_d_pC_per_N": 4.1, "size_of_hydrostatic_d_pC_per_N": 0.0, "largest_longitudinal_g_mV_m_per_N": 6.6, "largest_thickness_coupling_k2_percent": 0.0, "largest_shear_thickness_coupling_k2_percent": 0.5, "largest_clamped_film_e31f_C_per_m2": 0.2, "largest_harvesting_figure_GPa": 0.32, "e_C_per_m2": {"e15": -0.17, "e31": 0.17}, "d_pC_per_N": {"d15": -4.1, "d31": 1.9}, "elastic_constants_GPa": {"C11": 164, "C12": 72.7, "C13": 69.1, "C33": 128, "C44": 41.5, "C66": 43.6}}, "structure": {"cell": {"a": 7.176, "c": 9.675}, "sites": [["Pd", "2a", 0, 0, 0], ["Al", "2c", 0, 0.5, 0.25], ["Cr", "8i", 0.2609, 0, 0.3715], ["S", "8i", 0.2303, 0, 0.6222], ["S", "8i", 0.2793, 0, 0.1245]], "relaxed_in": "r²SCAN", "starting_structure": "a guess, made by putting other elements into another crystal's structure, and relaxing or resizing it with learned potentials"}, "ground_state": {"method": "r²SCAN", "program": "dft", "energy_above_hull_meV_per_atom": 15, "magnetic_order": "antiferromagnetic"}, "notes_on_the_results": {"notes": ["Perturbation theory here doesn't take r²SCAN with spin, so the electronic permittivity, on which k² and g rest in part, is PBEsol+U's. HSE06 gave no electronic permittivity. The response to a field didn't converge with the k-points of our usual mesh, and no finer one was run. So PBEsol stood in for HSE06, with a U of 2.8 eV on Cr and 3.5 eV on Pd. In our tests PBEsol+U's value was 8 to 34% above HSE06's in seven magnets, and 81% in one with a narrow gap, so it doesn't compare well with another crystal's in HSE06.", "The longitudinal e is largest in size along (x, y, z) = (0.82, 0.00, 0.58), at −0.07 C/m². Of that, −0.01 comes from the electrons with the atoms held, and −0.06 from the atoms' shifts, to which the vibration at 405 cm⁻¹ (55% Al and 44% S, by kinetic energy) gives −0.12.", "A plate's most nearly longitudinal thickness vibration has a coupling k² of under 0.1%, however the plate is cut. A shear thickness vibration's k² is up to 0.5%, with the normal along a. Its motion is along (x, y, z) = (0.00, 0.00, 1.00), with an e of 0.17 C/m² in size and a stiffness at zero field of 41.5 GPa. The static permittivity along that normal is 14.8.", "In a film that its substrate holds in the plane, the transverse coefficient e₃₁,f, which is the charge on its faces for a stretch in the plane, is up to 0.20 C/m² in size, with the film's normal along (x, y, z) = (0.60, 0.00, 0.80). With that normal, e₃₁,f is +0.20 C/m² for a stretch along (x, y, z) = (0.80, 0.00, −0.60), against −0.11 for one across that. Of the +0.20, +0.12 comes from the electrons with the atoms held, and +0.08 from the atoms' shifts, to which the vibration at 405 cm⁻¹ (55% Al and 44% S, by kinetic energy) gives +0.14. The harvesting figure e₃₁,f²/ε is up to 0.32 GPa, with the normal along (x, y, z) = (0.59, 0.00, 0.80), where the film's relative permittivity is 14.5.", "In size, the largest longitudinal d is 0.9 pC/N, along (x, y, z) = (0.82, 0.00, 0.58). The largest voltage coefficient g of a plate with electrodes on its faces, which is d over the free crystal's permittivity, both along its normal, is 6.6 mV m/N, along (x, y, z) = (0.81, 0.00, 0.58). The largest shear coefficient of any cut is 4.1 pC/N in size, with the field along a, and the shear in a plane that contains the field. The crystal isn't polar, so an equal pressure on all sides gives no polarisation.", "For comparison, the crystal was relaxed again and calculated wholly in PBEsol, with a U of 2.8 eV on Cr and 3.5 eV on Pd. Its volume there is 1.0% smaller. Its gap on the k-mesh is then 0.45 eV. That gives a largest longitudinal e of 0.14 C/m² and d of 2.2 pC/N. That relaxation, and any run in PBEsol with phonons or Berry phases, count in this record's times, but not in its values.", "The remaining notes are on the crystal's structure and ground state.", "The crystal's relaxation began in space group F-43m with 14 atoms in the primitive cell, and didn't keep that symmetry.", "Against the structure on which the magnetic orders were first compared, the lowest one's relaxation strains the crystal by up to 3.4% and shifts atoms by up to 0.13 Å.", "Without a U, the gap in r²SCAN of a compound with moments on an open d shell can be several times too narrow."]}, "run_times": {"this_property": ["r²SCAN finite-difference Γ-point phonons with their ground state (28 atoms, 72 k-points, spin-polarised): 8.9 min on 16 vCPUs (AMD EPYC).", "r²SCAN single point with Berry-phase polarisation, 22 runs (28 atoms, spin-polarised): from 23 s to 97 s (both of those: 144 k-points) on 16 vCPUs (AMD EPYC), summing to 25 min.", "HSE06 single point (28 atoms, 3×3×3 k-mesh, spin-polarised): 85 s on 16 vCPUs (AMD EPYC).", "HSE06 DFPT permittivity and Born charges with their ground state (28 atoms, 3×3×3 k-mesh, spin-polarised): 86 min on 32 vCPUs (AMD EPYC).", "PBEsol+U single point, 7 runs (28 atoms, spin-polarised): from 22 s to 48 s (both of those: 36 k-points) on 4 vCPUs (AMD EPYC), summing to 3.9 min.", "PBEsol+U single point, 2 runs (28 atoms, spin-polarised): 17 s (96 k-points) and 20 s (128 k-points) on 16 vCPUs (AMD EPYC).", "PBEsol+U search for the lowest filling of the orbitals (28 atoms, 4 k-points, spin-polarised, light settings): 12 s on 4 vCPUs (AMD EPYC).", "PBEsol+U single point with band energies, 4 runs (28 atoms, spin-polarised): from 14 s (72 k-points, bands at 3 k-points) to 42 s (96 k-points, bands at 40 k-points) on 16 vCPUs (AMD EPYC), summing to 1.9 min.", "PBEsol+U DFPT permittivity and Born charges with their ground state (28 atoms, 72 k-points, further k-points of its own for the field's response, spin-polarised): 2.8 min on 16 vCPUs (AMD EPYC).", "PBEsol+U relaxation (28 atoms, 36 k-points, spin-polarised, 7 steps): 21 s on 16 vCPUs (AMD EPYC).", "PBEsol+U DFPT Γ-point phonons, permittivity and Born charges with their ground state (28 atoms, 96 k-points, further k-points of its own for the field's response, spin-polarised): 12 min on 16 vCPUs (AMD EPYC).", "PBEsol+U single point with Berry-phase polarisation, 5 runs (28 atoms, 245 k-points, spin-polarised): 40 to 95 s each on 16 vCPUs (AMD EPYC), summing to 5.2 min.", "Together these used 62 vCPU-hours."]}}